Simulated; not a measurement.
{"material": "amorphous Al₄₀B₂₉Si₂₆Zr₅ oxide", "family": "silicate glasses and oxynitrides", "design": {"base": "Al", "second": "Si", "second_percent": 26, "third": "Zr", "third_percent": 5, "fourth": "B", "fourth_percent": 29, "nitrogen": 0}, "nominal_atomic_percent": {"Al": 15.07, "B": 10.92, "O": 62.34, "Si": 9.79, "Zr": 1.88}, "method": "One cell of this glass, which learned potentials quenched from the melt and DFT then relaxed. One cell's values scatter about the glass's. Springs kept the hot anions from pairing. So fast a quench leaves more disorder than a real glass has, and the composition may really crystallise or unmix. VASP then calculated the cells in r²SCAN+rVV10 at one k-point, without spin. A cell counts as relaxed if no force is over 0.15 eV/Å. A learned potential proposes how the ions follow a strain or a field, and directions in which it slides are pinned. That can leave one cell's modulus a fifth too high. The moduli are Voigt's averages, an upper bound. Neighbours are counted within 1.32 times the cation's usual distance to its three nearest anions, and their means are over the cations. The mean bond length averages each kind of bond's median. The formation energy is from the elements' crystals and molecules, whose runs had their own cutoff and k-meshes, with no correction. The electrons' responses are plain r²SCAN's. The spectrum is of independent electrons on a finer mesh, with the empty bands raised by HSE06's shift. Tauc's line is fitted where α is 30,000 to 100,000 per cm, and no gap is given where it ends well below the cells' lowest transitions. The index is at 633 nm, from ε∞ in a finite field, with that spectrum's dispersion.", "check_against_measurements": {"summary": "Against measurements on dense films and bulk glasses of oxides and oxynitrides, this method's mean error, and its root-mean-square error in a change, were: density 1% low and 5% (45 cases); Young's modulus 18% low and 21% (29 cases); index 1% high and 3% (34 cases); dielectric constant κ 3% low and 37% (76 cases); Tauc gap 13% low and 23% (31 cases, and 1 with no value). Over amorphous materials of all sorts, they were 1% high and 2% for 50 bond lengths, and 1% high and 13% for 53 coordination numbers. No formation energy or thermal conductivity was compared.", "properties": {"density": {"bar": "met", "least_change_taken_as_resolved": "12%"}, "Young's modulus": {"bar": "missed, with an error in a change of 21% (23% among films), against a bar of 11% and 64% for predicting no change", "least_change_taken_as_resolved": "26%"}, "refractive index": {"bar": "missed, with an error in a change of 4.1% among films, against a bar of 3.5% and 19% for predicting no change", "least_change_taken_as_resolved": "7%"}, "dielectric constant κ": {"bar": "missed, with an error in a change of 37% (45% among films), against a bar of 15% and 90% for predicting no change", "least_change_taken_as_resolved": "57%"}, "Tauc gap": {"bar": "missed, with an error in a change of 23%, against a bar of 9% and 39% for predicting no change", "least_change_taken_as_resolved": "26%"}, "mean bond length": {"bar": "missed, with an error in a change of 2.7% among films, against a bar of 2% and 22% for predicting no change", "least_change_taken_as_resolved": "4%"}, "mean coordination number": {"bar": "missed, with an error in a change of 13% (15% among films), against a bar of 10% and 69% for predicting no change", "least_change_taken_as_resolved": "17%"}}}, "atoms_in_the_cell": {"Al": 15, "B": 11, "O": 63, "Si": 10, "Zr": 2}, "density_g_per_cm3": 2.682, "youngs_modulus_gpa": 75.716, "mean_coordination": 4.026, "mean_bond_length_angstrom": 1.68, "formation_energy_ev_per_atom": -2.951, "bulk_modulus_gpa": 51.277, "shear_modulus_gpa": 30.192, "failures": [], "structure_from_the_learned_potential": {"cubic_cell_side_angstrom": 10.729, "positions_angstrom": {"Al": [[6.821, 6.588, 3.482], [7.836, 1.365, 8.216], [0.127, 2.831, 0.684], [2.109, 7.083, 6.245], [5.022, 7.2, 7.746], [4.344, 2.858, 5.071], [3.296, 4.554, 7.648], [0.911, 10.396, 2.257], [6.473, 4.729, 8.971], [5.686, 0.488, 6.634], [4.925, 8.59, 5.187], [2.311, 2.223, 9.142], [3.858, 5.78, 10.326], [6.901, 9.794, 3.947], [6.759, 5.061, 1.038]], "B": [[5.061, 4.508, 3.146], [5.865, 3.068, 7.374], [8.554, 3.315, 2.217], [0.286, 8.761, 9.377], [2.065, 4.126, 5.644], [9.135, 9.771, 0.839], [1.8, 5.04, 1.651], [2.117, 1.399, 1.173], [5.353, 8.175, 10.423], [2.574, 0.19, 6.987], [3.959, 2.446, 2.471]], "O": [[5.757, 10.222, 5.241], [8.775, 7.302, 6.772], [8.134, 10.499, 0.217], [3.302, 2.076, 1.363], [1.085, 3.868, 4.812], [3.904, 9.979, 9.7], [3.873, 0.431, 6.942], [7.855, 6.347, 2.009], [9.805, 5.634, 8.482], [4.19, 7.48, 0.2], [2.177, 3.841, 8.691], [7.337, 6.02, 5.021], [6.143, 8.166, 3.816], [10.28, 7.098, 2.876], [6.583, 5.943, 7.667], [1.294, 8.06, 9.963], [5.467, 5.035, 10.458], [1.01, 10.288, 3.971], [7.819, 5.106, 10.115], [10.273, 10.302, 1.235], [8.496, 9.887, 4.606], [3.574, 9.236, 4.228], [7.741, 0.759, 6.56], [7.029, 3.023, 8.166], [5.684, 5.593, 2.551], [9.956, 6.114, 0.425], [6.154, 7.946, 6.458], [7.418, 3.57, 1.575], [5.033, 4.015, 7.823], [4.709, 3.579, 2.234], [3.888, 1.898, 3.715], [4.876, 4.409, 4.474], [9.841, 8.218, 8.971], [5.977, 8.918, 0.644], [10.143, 10.427, 6.689], [0.507, 10.094, 9.19], [1.602, 1.023, 7.765], [3.984, 1.838, 9.263], [2.56, 5.23, 0.559], [3.801, 6.072, 8.545], [3.786, 7.676, 6.426], [0.886, 4.039, 1.804], [1.952, 5.936, 2.74], [8.843, 8.447, 1.059], [5.705, 7.998, 9.158], [2.376, 5.354, 6.236], [1.075, 1.542, 2.242], [9.539, 1.323, 8.595], [9.724, 1.529, 4.861], [6.132, 0.494, 8.416], [10.076, 3.662, 10.129], [1.988, 9.867, 6.321], [5.611, 2.296, 6.264], [1.424, 1.866, 10.639], [0.708, 7.294, 7.178], [6.762, 10.641, 2.476], [9.492, 2.382, 1.75], [3.003, 3.221, 6.147], [5.731, 0.756, 0.194], [1.611, 8.504, 2.069], [8.995, 3.907, 3.379], [2.3, 10.675, 1.133], [1.528, 7.78, 4.633]], "Si": [[6.664, 10.386, 0.918], [9.295, 7.009, 1.586], [9.469, 5.099, 9.965], [9.992, 7.087, 7.803], [1.155, 7.288, 3.043], [10.716, 0.372, 8.035], [2.097, 9.45, 4.74], [4.867, 0.567, 9.573], [7.305, 6.771, 6.42], [9.039, 0.272, 5.609]], "Zr": [[10.619, 2.768, 3.612], [2.708, 8.942, 0.234]]}}, "structure_relaxed_by_dft": {"cubic_cell_side_angstrom": 10.729, "positions_angstrom": {"Al": [[6.823, 6.593, 3.473], [7.842, 1.361, 8.239], [0.127, 2.804, 0.696], [2.112, 7.089, 6.256], [5.033, 7.209, 7.747], [4.355, 2.851, 5.07], [3.302, 4.561, 7.647], [0.902, 10.385, 2.245], [6.481, 4.728, 8.97], [5.707, 0.485, 6.642], [4.927, 8.599, 5.187], [2.31, 2.237, 9.134], [3.853, 5.779, 10.328], [6.91, 9.798, 3.949], [6.753, 5.064, 1.032]], "B": [[5.036, 4.526, 3.139], [5.863, 3.065, 7.376], [8.526, 3.315, 2.23], [0.292, 8.75, 9.383], [2.077, 4.129, 5.633], [9.126, 9.769, 0.824], [1.793, 5.039, 1.656], [2.112, 1.386, 1.153], [5.369, 8.181, 10.417], [2.59, 0.193, 6.992], [3.946, 2.449, 2.461]], "O": [[5.769, 10.221, 5.247], [8.785, 7.301, 6.763], [8.125, 10.502, 0.196], [3.299, 2.056, 1.353], [1.107, 3.857, 4.791], [3.906, 9.977, 9.705], [3.893, 0.424, 6.953], [7.856, 6.338, 2.004], [9.802, 5.63, 8.482], [4.205, 7.473, 0.189], [2.174, 3.855, 8.686], [7.338, 6.017, 5.009], [6.149, 8.172, 3.814], [10.268, 7.103, 2.881], [6.6, 5.941, 7.668], [1.298, 8.049, 9.981], [5.468, 5.04, 10.451], [1.016, 10.301, 3.963], [7.825, 5.091, 10.124], [10.269, 10.291, 1.221], [8.502, 9.887, 4.617], [3.578, 9.24, 4.227], [7.746, 0.759, 6.578], [7.022, 3.012, 8.18], [5.68, 5.604, 2.546], [9.966, 6.116, 0.424], [6.158, 7.941, 6.452], [7.381, 3.567, 1.596], [5.036, 4.023, 7.819], [4.646, 3.617, 2.219], [3.905, 1.893, 3.709], [4.868, 4.412, 4.472], [9.839, 8.212, 8.981], [5.973, 8.933, 0.647], [10.155, 10.426, 6.696], [0.521, 10.081, 9.182], [1.613, 1.028, 7.77], [3.981, 1.846, 9.261], [2.553, 5.253, 0.567], [3.809, 6.08, 8.544], [3.788, 7.686, 6.429], [0.884, 4.03, 1.805], [1.936, 5.931, 2.758], [8.829, 8.444, 1.051], [5.727, 8.006, 9.152], [2.377, 5.36, 6.232], [1.049, 1.537, 2.214], [9.55, 1.324, 8.603], [9.733, 1.53, 4.875], [6.134, 0.497, 8.429], [10.09, 3.657, 10.146], [1.994, 9.876, 6.32], [5.611, 2.29, 6.265], [1.423, 1.861, 10.622], [0.714, 7.305, 7.191], [6.784, 10.648, 2.478], [9.475, 2.392, 1.752], [3.019, 3.228, 6.146], [5.719, 0.771, 0.207], [1.604, 8.502, 2.08], [8.978, 3.9, 3.398], [2.289, 10.665, 1.124], [1.527, 7.786, 4.64]], "Si": [[6.66, 10.399, 0.919], [9.291, 7.01, 1.579], [9.478, 5.091, 9.968], [9.993, 7.086, 7.806], [1.145, 7.288, 3.057], [10.729, 0.374, 8.042], [2.097, 9.458, 4.738], [4.862, 0.574, 9.579], [7.314, 6.766, 6.415], [9.045, 0.272, 5.624]], "Zr": [[10.616, 2.766, 3.609], [2.72, 8.929, 0.247]]}}, "run_times": ["melt and quench on the learned potential PET-MAD-S 1.6 (with VASP's single points, to correct its pressure), 6 runs (98 to 101 atoms): 3,332 to 8,113 s each on 4 vCPUs (AMD EPYC, Intel Xeon).", "r²SCAN+rVV10 relaxation in VASP, 6 runs (98 to 101 atoms): 227 to 404 s each on 16 vCPUs (AMD EPYC).", "r²SCAN response to a field in VASP, 4 runs (98 to 101 atoms): 1,243 to 1,605 s each on 16 vCPUs (AMD EPYC).", "r²SCAN response to a field in VASP (again, by damped steps, as the Born charges had missed their sum rule), 2 runs (101 atoms): 1,270 to 1,883 s each on 16 vCPUs (AMD EPYC).", "r²SCAN+rVV10 force constants in VASP, 4 runs (98 to 101 atoms): 279 to 633 s each on 16 vCPUs (AMD EPYC).", "r²SCAN+rVV10 elastic constants in VASP, 6 runs (98 to 101 atoms): 620 to 1,215 s each on 16 vCPUs (AMD EPYC, Intel Xeon).", "HSE06 levels in VASP, 4 runs (98 to 101 atoms): 108 to 176 s each on 16 vCPUs (AMD EPYC).", "r²SCAN optical spectrum in VASP, 4 runs (98 to 101 atoms): 580 to 905 s each on 16 vCPUs (AMD EPYC)."]}